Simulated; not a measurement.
{"formula": "Sr3CaSb2S", "space_group": "Immm", "property": "Mössbauer parameters", "of": {"nucleus": "121Sb"}, "method": {"name": "r²SCAN+rVV10", "program": "dft", "known_error": "In our tests its isomer shifts missed 16 measured ones by 0.5 mm/s on average, and its quadrupole couplings missed 83 measured ones of various elements, three of them Sb's, by 10% in the median."}, "notes": ["The parameters are for atoms at rest. Velocities are for the γ ray of 37.13 keV. The coupling is eQVzz, for the ground level's tabulated quadrupole moment Q of −543 mb (Stone, IAEA, INDC(NDS)-0833, 2021).", "The isomer shift is against InSb, from the density at the nucleus by a straight line that is fitted to the measured shifts of 16 sites. In our tests that line put InSb itself at +0.47 mm/s, and not at zero. How well it ranks similar crystals hasn't been tested.", "Spin–orbit coupling is left out, which can move the gradients at and beside Sb. In our tests it moved some heavy elements' by next to nothing, and Bi's in Bi₂Se₃ by over half.", "Where the asymmetry is near 1, the signs and Vzz's axis say little.", "The remaining notes are on the crystal's structure and ground state.", "Without spin–orbit coupling, a narrow gap in r²SCAN+rVV10 of a compound of Sb, Te, Hg or Tl can be too wide as well as too narrow.", "With spin–orbit coupling a gap in r²SCAN+rVV10 is usually too narrow, so it needn't be nearer the real one than the gap without."], "values": {"sites": {"Sb": {"isomer_shift_mm_per_s": 1.32, "quadrupole_coupling_mm_per_s": 4.43, "Vzz_1e21_V_per_m2": -10.1, "asymmetry": 0.9, "Vzz_axis": "along c (towards a neighbouring Sr)"}}}, "structure": {"cell": {"a": 5.209, "b": 5.393, "c": 17.2}, "sites": [["Sr", "2a", 0, 0, 0], ["Sr", "4j", 0.5, 0, 0.3239], ["Ca", "2c", 0.5, 0.5, 0], ["Sb", "4j", 0.5, 0, 0.1327], ["S", "2d", 0.5, 0, 0.5]], "relaxed_in": "r²SCAN+rVV10", "starting_structure": "a calculated one from the Alexandria database"}, "ground_state": {"method": "r²SCAN+rVV10", "program": "dft", "energy_above_hull_meV_per_atom": 77, "magnetic_order": "none"}, "notes_on_the_results": {"notes": ["By Löwdin's projections, Sb's valence shell holds 1.54 s and 4.13 p electrons, of which the p orbital along the axis of Vzz holds 1.42 electrons, and the two across it 1.36 each on average. These counts move charge from anions to cations, so they compare only between sites with like neighbours, and to about 0.03 electron. In our tests an imbalance of under 0.2 electron followed the gradient poorly. In a few test crystals an s electron was worth about −19 mm/s of shift, and a p electron +1."]}, "run_times": {"this_property": ["r²SCAN+rVV10 single point with electric field gradients (7 atoms, 147 k-points): 15 s on 4 vCPUs (AMD EPYC).", "r²SCAN+rVV10 single point (7 atoms, 147 k-points): 17 s on 4 vCPUs (AMD EPYC).", "Together these used 2.1 vCPU-minutes."]}}